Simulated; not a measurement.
{"formula": "La3Te4", "space_group": "I-43d", "property": "relaxed structure and ground state", "method": {"name": "optB86b-vdW", "program": "VASP 6.6.1", "in_general": "The crystal is relaxed with density functional theory in VASP, a plane-wave PAW code, using optB86b-vdW, a nonlocal van der Waals functional, with spin. DFT starts from a learned potential's guess (PET-MAD or PET-OMat) where that lies near the starting structure, and from the starting structure too where the guess goes far. A few collinear magnetic orders are tried wherever a moment survives, and the relaxation keeps the starting symmetry unless such an order lowers it. All this is at 0 K, for perfectly ordered crystals, without zero-point energy, spin–orbit coupling or a Hubbard U. VASP gives the energies, forces and stresses, and our own optimiser moves the atoms and the cell, with the stress corrected for the finite cutoff."}, "values": {"volume_Å3_per_atom": 31.74, "density_g_per_cm3": 6.93, "formation_energy_eV_per_atom": -1.644, "band_gap_eV": 0.0, "magnetic_order": "none"}, "structure": {"cell": {"a": 9.614}, "sites": [["La", "12a", 0.375, 0, 0.25], ["Te", "16c", 0.0763, 0.0763, 0.0763]], "relaxed_in": "optB86b-vdW", "starting_structure": "a measured one from the Crystallography Open Database", "before_relaxation": {"space_group": "I-43d", "cell": {"a": 9.619}, "sites": [["La", "12a", 0.375, 0, 0.25], ["Te", "16c", 0.083, 0.083, 0.083]]}}, "measured": ["Measured at an unlisted temperature: a = 9.619 Å (Inorganic Materials (USSR) 1, 943, 1965; COD 1537887). The relaxed volume is 0.2% smaller. In the measured cell, the relaxed fractional coordinates put every atom within 0.12 Å of its measured place."], "notes_on_the_results": {"notes": ["Relaxed La₃Te₄: space group I-43d, 14 atoms in the primitive cell, 31.74 Å³ per atom, 6.93 g/cm³", "Neighbours: La has 8 Te (4 at 3.26 and 4 at 3.40 Å). Te has 6 La (3 at 3.26 and 3 at 3.40 Å).", "DFT ends in this structure both from the starting structure and from a learned potential's guess.", "Formation energy: −1.644 eV per atom, from double hcp La (space group P6_3/mmc) and trigonal Te (space group P3_121).", "Magnetism: no moments. No lower state came from starting with parallel spins.", "Band gap (optB86b-vdW): none, so it is a metal. The density of states at the Fermi level, averaged over about 0.1 eV, is 0.98 per eV per atom."]}, "run_times": {"this_calculation": ["VASP, optB86b-vdW single point, 5 runs (14 atoms): from 50 s (4×4×4 k-mesh, light settings) to 2.4 min (4×4×4 k-mesh, spin-polarised, light settings) on 16 vCPUs, summing to 7.8 min.", "The learned potential PET-OMat, finite-difference Hessian to precondition DFT's relaxation, 2 runs (14 atoms): 8 to 9 s each on 4 vCPUs (Intel Xeon).", "VASP, optB86b-vdW relaxation, 2 runs (14 atoms, 4 steps): 4.7 min (3×3×3 k-mesh) and 6.9 min (4×4×4 k-mesh) on 16 vCPUs (AMD EPYC).", "VASP, optB86b-vdW single point with band energies (14 atoms, 5×5×5 k-mesh, bands at 32 k-points): 6.3 min on 16 vCPUs (Intel Xeon).", "Together these used 6.9 vCPU-hours."]}}